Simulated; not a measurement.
{"formula": "La2Pd4AgSi3", "space_group": "P-4m2", "property": "relaxed structure and formation energy", "method": {"name": "r²SCAN", "program": "dft", "known_error": "On alloys and other crystals with few anions or none in our tests, it missed measured formation enthalpies by 0.05 eV per atom and volumes by 1.5% on average. Its competing phases and elements may have used any of our builds. Put on one zero, their energies agreed within 0.13 meV per atom in nine of ten, but about one magnetic run in fifty ended in another state."}, "notes": ["A learned potential took the relaxation's first steps, and DFT finished it. No distortion of lower symmetry was looked for, except any that an order of spins or orbitals brings, so the crystal may be unstable against one.", "The hull is built from a list of measured and predicted phases of these elements, in the same method. Most of those were relaxed by a learned potential and then loosely by DFT, which in a few left the potential's cell as it was.", "In our tests the cohesive energies of 22 transition metals missed by 0.4 eV per atom on average, and a compound carries its elements' errors in proportion.", "The states at the Fermi level are averaged over about 0.1 eV.", "A label such as Pd1 counts that element's sites, in the structure's order.", "The formation energy is relative to double hcp La, fcc Pd (ferromagnetic in r²SCAN, unlike the real metal; the moments lower that metal by about 10 meV per Pd atom), fcc Ag and diamond Si.", "Our list of phases has no other structure of this formula, so none was compared."], "structure": {"cell": {"a": 4.349, "c": 10.061}, "sites": [["La", "2g", 0, 0.5, 0.253], ["Pd", "1a", 0, 0, 0], ["Pd", "1b", 0.5, 0.5, 0], ["Pd", "2g", 0, 0.5, 0.6442], ["Ag", "1c", 0.5, 0.5, 0.5], ["Si", "1d", 0, 0, 0.5], ["Si", "2g", 0, 0.5, 0.8805]], "relaxed_in": "r²SCAN", "before_relaxation": {"source": "a calculated one from the Alexandria database", "space_group": "P-4m2", "cell": {"a": 4.356, "c": 10.185}, "sites": [["La", "2g", 0, 0.5, 0.253], ["Pd", "1a", 0, 0, 0], ["Pd", "1b", 0.5, 0.5, 0], ["Pd", "2g", 0, 0.5, 0.6466], ["Ag", "1c", 0.5, 0.5, 0.5], ["Si", "1d", 0, 0, 0.5], ["Si", "2g", 0, 0.5, 0.8807]]}}, "values": {"formation_energy_eV_per_atom": -0.809, "energy_above_hull_meV_per_atom": 52, "cohesive_energy_eV_per_atom": 4.92, "band_gap_eV": 0.0, "states_at_fermi_level_per_eV_per_atom": 0.52, "unenhanced_sommerfeld_coefficient_mJ_per_K2_per_mol_of_atoms": 1.23, "density_g_per_cm3": 7.81, "volume_Å3_per_atom": 19.03, "magnetic_order": "none", "dimensions_of_bonding": 3, "is_polar": false, "nearest_neighbours_Å": {"Pd–Si": 2.38, "Pd–Ag": 2.61, "La–Pd": 3.24}, "neighbours": {"La": "8 Pd (4 at 3.24 and 4 at 3.35 Å), 2 Ag at 3.30 Å and 6 Si (2 at 3.30 and 4 at 3.36 Å) [1 more Si at 3.75 Å]", "Pd1 and Pd2": "4 Si at 2.49 Å, 4 Pd at 3.08 Å and 4 La at 3.35 Å", "Pd3": "3 Si (1 at 2.38 and 2 at 2.61 Å), 2 Ag at 2.61 Å and 4 La at 3.24 Å", "Ag": "4 Pd at 2.61 Å, 4 Si at 3.08 Å and 4 La at 3.30 Å [distorted cuboctahedron]", "Si1": "4 Pd at 2.61 Å, 4 Ag at 3.08 Å and 4 La at 3.30 Å [distorted cuboctahedron]", "Si2": "5 Pd (1 at 2.38 and 4 at 2.49 Å) and 4 La at 3.36 Å [1 more La at 3.75 Å]"}, "shortest_distances_of_other_pairs_Å": {"Si–Si": 3.9}, "lowest_mixture_of_other_formulas": [{"formula": "LaPd2Si2", "space_group": "I4/mmm", "share_of_atoms": 0.5, "formation_energy_eV_per_atom": -0.958, "structure_is_from": "the Materials Project"}, {"formula": "LaPd2Si", "space_group": "Cmcm", "share_of_atoms": 0.4, "formation_energy_eV_per_atom": -0.954, "structure_is_from": "OQMD"}, {"formula": "Ag", "share_of_atoms": 0.1}], "energy_above_that_mixture_meV_per_atom": 52}, "notes_on_the_results": {"notes": ["No lower state came from starting with parallel or opposed spins."]}, "run_times": {"relaxation_and_ground_state": ["The learned potential PET-MAD, first guess at the structure, which DFT may not use (10 atoms): 14 s on 4 vCPUs (AMD EPYC).", "r²SCAN single point, 9 runs (10 atoms): from 13 s (192 k-points, light settings) to 30 s (486 k-points) on 4 vCPUs (Intel Xeon), summing to 3.0 min.", "r²SCAN single point, 3 runs (20 atoms, spin-polarised, light settings): from 14 s (98 k-points) to 35 s (128 k-points) on 16 vCPUs (AMD EPYC), summing to 68 s.", "r²SCAN relaxation (10 atoms, 196 k-points, 4 steps): 19 s on 4 vCPUs (Intel Xeon).", "r²SCAN relaxation (10 atoms, 486 k-points, 5 steps): 18 s on 16 vCPUs (AMD EPYC).", "r²SCAN single point with band energies (10 atoms, 256 k-points, bands at 126 k-points): 12 s on 16 vCPUs (AMD EPYC).", "Together these used 40 vCPU-minutes."]}}